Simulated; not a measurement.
{"formula": "RaYBr5", "space_group": "C2/c", "property": "relaxed structure and formation energy", "method": {"name": "r²SCAN+rVV10", "program": "dft", "known_error": "On compounds with a large volume per atom in our tests, it missed measured formation enthalpies by 0.06 eV per atom and volumes by 1.7% on average."}, "notes": ["A learned potential took the relaxation's first steps, and DFT finished it. No distortion of lower symmetry was looked for, except any that an order of spins or orbitals brings, so the crystal may be unstable against one.", "The values with spin–orbit coupling rest on a further run, with no atom moved. All the others leave it out.", "The hull is built from a list of measured and predicted phases of these elements, in the same method. Most of those were relaxed by a learned potential and then loosely by DFT, which in a few left the potential's cell as it was.", "In our tests the cohesive energies of 22 transition metals missed by 0.4 eV per atom on average, and a compound carries its elements' errors in proportion.", "A label such as Br1 counts that element's sites, in the structure's order.", "The formation energy is relative to bcc Ra, hcp Y (ferromagnetic in r²SCAN+rVV10, unlike the real metal; the moments lower that metal by about 40 meV per Y atom) and solid Br₂.", "Nearly all the compounds of Ra from which the hull is built are copies of like elements' compounds, so a missing competing phase is likelier than usual.", "Radium has no stable isotope, so this crystal is radioactive.", "The gap of a halide in r²SCAN+rVV10 is typically 25 to 35% too narrow, by our tests."], "structure": {"cell": {"a": 5.956, "b": 20.169, "c": 7.172, "beta": 92.57}, "sites": [["Ra", "4e", 0, 0.1701, 0.25], ["Y", "4e", 0, 0.4231, 0.25], ["Br", "4e", 0, 0.8692, 0.25], ["Br", "8f", 0.008, 0.3131, 0.9966], ["Br", "8f", 0.2457, 0.4713, 0.5919]], "relaxed_in": "r²SCAN+rVV10", "before_relaxation": {"source": "a guess, made by putting other elements into another crystal's structure, with its cell estimated from like compounds, by learned potentials and a fit to DFT's volumes", "space_group": "C2/c", "cell": {"a": 5.974, "b": 20.436, "c": 7.224, "beta": 92.96}, "sites": [["Ra", "4e", 0, 0.1677, 0.25], ["Y", "4e", 0, 0.4239, 0.25], ["Br", "4e", 0, 0.8705, 0.25], ["Br", "8f", 0.0056, 0.3121, 0.9991], ["Br", "8f", 0.2445, 0.4715, 0.5899]]}}, "values": {"formation_energy_eV_per_atom": -2.288, "energy_above_hull_meV_per_atom": 8, "cohesive_energy_eV_per_atom": 4.21, "band_gap_eV": 3.59, "gap_is_direct": true, "least_direct_gap_eV": 3.59, "density_g_per_cm3": 5.51, "volume_Å3_per_atom": 30.74, "magnetic_order": "none", "formation_energy_with_spin_orbit_eV_per_atom": -2.283, "band_gap_with_spin_orbit_eV": 3.53, "least_direct_gap_with_spin_orbit_eV": 3.53, "dimensions_of_bonding": 3, "is_polar": false, "nearest_neighbours_Å": {"Y–Br": 2.85, "Ra–Br": 3.4}, "neighbours": {"Ra": "10 Br at 3.40 to 3.67 Å", "Y": "8 Br at 2.85 to 3.17 Å", "Br1": "2 Y at 3.17 Å (140° apart) and 2 Ra at 3.67 Å", "Br2": "1 Y at 2.87 Å and 3 Ra (1 at 3.41, 1 at 3.45 and 1 at 3.51 Å)", "Br3": "2 Y at 2.85 and 2.96 Å (109° apart) and 1 Ra at 3.40 Å"}, "lowest_mixture_of_other_formulas": [{"formula": "Ra2YBr7", "space_group": "P2_1/c", "share_of_atoms": 0.714, "formation_energy_eV_per_atom": -2.363, "structure_is_by_analogy": true}, {"formula": "YBr3", "space_group": "C2/m", "share_of_atoms": 0.286, "formation_energy_eV_per_atom": -2.13, "structure_is_from": "the Materials Project"}], "energy_above_that_mixture_meV_per_atom": 8}, "notes_on_the_results": {"notes": ["Through its 10 Br, Ra shares faces with 2 Y, edges with 6 Ra and 3 Y, and corners with 2 Ra and 2 Y. Through its 8 Br, Y shares faces with 2 Ra, edges with 3 Ra and 2 Y, and corners with 2 Ra and 2 Y.", "Another structure of this formula, one built by analogy with a form of BaYBr₅, in space group P2_1/c, lies 27 meV per atom above the crystal.", "The relaxed crystal is itself among the listed phases, one built by analogy with a form of BaYBr₅.", "No moments survive from a start with parallel spins.", "The band gap is direct, at Γ. The conduction bands are as low at a point near k = (0.06, 0, −0.16), to within 0.01 eV. Here k is in the reciprocal axes of the conventional cell."]}, "run_times": {"relaxation_and_ground_state": ["The learned potential PET-MAD, first guess at the structure, which DFT may not use (14 atoms): 13 s on 4 vCPUs (AMD EPYC).", "r²SCAN+rVV10 single point, 2 runs (14 atoms): 15 s (15 k-points) and 50 s (24 k-points, spin-polarised) on 4 vCPUs (AMD EPYC).", "r²SCAN+rVV10 single point (14 atoms, 108 k-points): 14 s on 16 vCPUs (Intel Xeon).", "r²SCAN+rVV10 relaxation (14 atoms, 24 k-points, 5 steps): 48 s on 16 vCPUs (Intel Xeon).", "r²SCAN+rVV10 single point with band energies (14 atoms, 24 k-points, bands at 80 k-points): 28 s on 16 vCPUs (Intel Xeon).", "r²SCAN+rVV10 single point with band energies, 3 runs (14 atoms, 24 k-points): from 18 s (bands at 5 k-points) to 19 s (bands at 15 k-points) on 4 vCPUs (AMD EPYC), summing to 56 s.", "r²SCAN+rVV10+SOC single point with band energies (14 atoms, 15 k-points, bands at 13 k-points): 58 s on 16 vCPUs (Intel Xeon).", "Together these used 48 vCPU-minutes."]}}